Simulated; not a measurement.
{"step": "N2* → 2 N*", "covered_by": "NH*, 12 in the cell, or 8.9 a nm²", "face": "Ru(10-15)", "about": "Part of a network of reactions for the thermal atomic layer deposition of Ru on itself. The slab was cut from the crystal at rev-vdW-DF2's lattice (a = 2.711, c = 4.276 Å), and is 7.2 Å thick, with its lowest 50% of atoms held. It has narrow (0001) terraces, between steps of both close-packed sorts. In rev-vdW-DF2's tests of this slab with Cl, CO and an adatom, a finer k-mesh than the energies' moved an energy of adsorption by up to 0.01 eV (0.6%), a wider cell (where the site was the same) by 0.01 eV (0.6%), and more held layers by 0.13 eV (7.0%), where the percentages are of those energies' mean size.", "method": "Plane-wave PAW DFT in our DFT code. rev-vdW-DF2 made the structures and vibrations, from starts that learned potentials proposed, and r²SCAN+rVV10, optB88-vdW and RPBE are single points on those structures. optB88-vdW is close kin to rev-vdW-DF2, so their agreement shows little. RPBE has no dispersion, so it binds large fragments too weakly, to the slab and to each other. A star marks what is adsorbed. Energies are electronic, with no zero-point energy unless they say so. PET-MAD ran with D3 dispersion. The slab is Ru80, with its lowest 40 atoms held, in a cell of 1.35 nm² by 22.5 Å, with a dipole correction. Its k-mesh is 2×2 shifted for structures and 3×3 for energies, which are extrapolated from a Gaussian smearing of 0.2 eV. Each energy had a search for lower electronic states. rev-vdW-DF2's also tested for a magnet, and the other methods have spin only where it found one. In a bond or a structure the slab's atoms are marked (s) and the layer's (l), and z is from the slab's highest atom under the layer alone. Atoms count as bonded within 1.22 times the sum of their covalent radii plus 0.1 Å, and hollows of different stacking aren't told apart. Wavenumbers are with the slab held still, so by the reduced mass the stretch of a bond to one of its atoms is too low, by up to about half where that atom is much the lighter. The layer is held still too, so the stretch of a heavy atom's bond to one of its light atoms can be several times too low. The layer's copies are spectators, and whatever the equation names is added to them. Every structure has that same count, which stay whole on the slab but are arranged anew, and its energy is taken against the layer alone, as its own search arranged it, which needn't be the lowest way. What is added can squeeze the spectators into the rest of a small cell, which can cost more than on a wide face at this coverage. Only a metal atom that is added, bare or in a complex, may bond to spectators, and not if one of its ligands is their like. Any other bond to one counts as another species, and so as another step. Whether such a layer would form, or last at a process's temperature, isn't tested here. Each reactant and product is at its lowest found, in a cell of its own with the whole layer.", "the_layer_alone_in_rev-vdW-DF2": {"copies_by_their_bonds": {"N to 3 Ru": 8, "N to 4 Ru": 2, "N to 2 Ru": 2}}, "search": "The learned potential PET-MAD began 18 scans and 40 guesses with the bonds half made, tried tops in 64 further arrangements of the spectators, and refined the lowest. DFT tried 3 of its lowest paths, and a lower one may exist. Moves between sites, of the spectators too, are taken to be faster than the step.", "known_errors": ["Against 15 barriers of small molecules on Ru, Rh, Ir and NiAl, derived from measurements (three are those of functionals that match molecular beams, one of them RPBE), the mean absolute error was 0.41 eV (46% of the mean size) in rev-vdW-DF2, 0.50 (55%) in r²SCAN+rVV10, 0.35 (39%) in optB88-vdW and 0.16 (18%) in RPBE. On average rev-vdW-DF2 put the 7 from the gas 0.56 eV (77%) too low, the 5 splittings on the surface 0.29 eV (31%) too low and the 3 recombinations 0.28 eV (22%) too high. In rev-vdW-DF2, 29 differences between them of over 0.2 eV (0.87 on average) were 58% off, and 86% had the right sign. So rev-vdW-DF2 missed our pass mark (0.2 eV and 25%, with differences under 50% off and 85% right in sign). RPBE met it. Trends between faces are barely tested. No measured case had a halogen, a precursor or a large ligand, or was on Mo or a silicide.", "That check is of clean faces. Among spectators only two values were checked, water's binding among O on Ru and CO's barrier to burning among O on Rh (with 0.44 of a layer, against the measured 0.5), and the mean absolute error was 0.18 eV (20% of the mean size) in rev-vdW-DF2, 0.33 (37%) in r²SCAN+rVV10, 0.18 (21%) in optB88-vdW and 0.27 (30%) in RPBE. These are too few for a pass.", "A lower arrangement may exist. A fragment that is no step's reactant has seldom had such a start.", "Of 161 random states and tops on covered faces, a search twice as long from another seed found one lower by over 0.1 eV for 29 (18%), by 1.12 eV at most, and only a higher one for 25. It found one for 1 of the 2 that had none.", "In 14 random cases with no spin in the narrower cells, VASP's r²SCAN+rVV10 gave the saddles' heights over their two ends within 0.008 eV of this program's on average (1.0% of their mean size), and 0.04 eV at worst."], "outcome": "The top is a saddle that was converged on DFT's forces, with a negative curvature along its mode. DFT relaxations from its two sides gave the structures before and after it. Those could stop at 0.05 eV/Å, so either may be a shelf and no true minimum.", "top_above_the_reactants_eV": {"covered": {"rev-vdW-DF2": 0.97, "r²SCAN+rVV10": 1.0, "optB88-vdW": 1.11, "RPBE": 1.36, "range": "0.39 eV, 35% of their mean size (0.14 eV without RPBE)"}, "clean": {"rev-vdW-DF2": 0.57, "r²SCAN+rVV10": 0.61, "optB88-vdW": 0.56, "RPBE": 0.56}}, "top_above_the_free_molecule_eV": {"covered": {"rev-vdW-DF2": 0.78, "r²SCAN+rVV10": 0.72, "optB88-vdW": 0.95, "RPBE": 1.98, "range": "1.26 eV, 114% of their mean size (0.23 eV without RPBE)", "signs": "agree"}, "clean": {"rev-vdW-DF2": -0.48, "r²SCAN+rVV10": -0.59, "optB88-vdW": -0.34, "RPBE": 0.43}}, "top_above_the_products_eV": {"covered": {"rev-vdW-DF2": 1.09, "r²SCAN+rVV10": 1.21, "optB88-vdW": 0.93, "RPBE": 0.4, "range": "0.81 eV, 89% of their mean size (0.28 eV without RPBE)"}, "clean": {"rev-vdW-DF2": 1.81, "r²SCAN+rVV10": 1.99, "optB88-vdW": 1.85, "RPBE": 1.89}}, "reaction_energy_eV": {"covered": {"rev-vdW-DF2": -0.12, "r²SCAN+rVV10": -0.21, "optB88-vdW": 0.18, "RPBE": 0.96, "range": "1.17 eV, 318% of their mean size (0.39 eV without RPBE)", "signs": "differ"}, "clean": {"rev-vdW-DF2": -1.24, "r²SCAN+rVV10": -1.38, "optB88-vdW": -1.29, "RPBE": -1.33}}, "rise_of_the_top_from_the_clean_face_eV": {"rev-vdW-DF2": 1.26, "r²SCAN+rVV10": 1.31, "optB88-vdW": 1.29, "RPBE": 1.55, "range": "0.29 eV, 21% of their mean size (0.05 eV without RPBE)", "signs": "agree"}, "rates": {"about": "By transition-state theory, at kT/h over the highest in free energy of the top and the two sides, with no tunnelling, diffusion or count of equivalent paths. Where two fragments meet, a constant is per site, and is to be multiplied by both coverages. The adsorbate's atoms vibrate harmonically on a rigid slab, with imaginary modes and those under 50 cm⁻¹ raised to that, which understates the entropy of what is loosely bound. They leave out the layer's own vibrations and the entropy of its arrangements.", "°C": [200, 300, 400], "forward": {"rev-vdW-DF2_zero_point_change_to_the_top_eV": -0.05, "rev-vdW-DF2_prefactor_over_the_top_at_300_°C_per_s": "4.5e+11", "log10_rate_constant_per_s": {"rev-vdW-DF2": [1.9, 3.6, 4.8], "r²SCAN+rVV10": [1.5, 3.3, 4.5], "optB88-vdW": [0.3, 2.3, 3.7], "RPBE": [-2.3, 0.1, 1.8], "range": [4.2, 3.5, 3.0], "range_without_RPBE": [1.6, 1.3, 1.1]}}, "backward": {"rev-vdW-DF2_zero_point_change_to_the_top_eV": -0.03, "rev-vdW-DF2_prefactor_over_the_top_at_300_°C_per_s": "8.9e+12", "log10_rate_constant_per_s": {"rev-vdW-DF2": [1.7, 3.7, 5.1], "r²SCAN+rVV10": [0.4, 2.6, 4.2], "optB88-vdW": [3.3, 5.1, 6.3], "RPBE": [9.0, 9.8, 10.3], "range": [8.6, 7.2, 6.1], "range_without_RPBE": [2.9, 2.5, 2.1]}}, "from_the_gas": {"about": "Of an ideal gas that is trapped at every collision, and then either leaves or takes this step, on 15 sites a nm². It assumes a free way to where the path begins, which may be a ready hole in the layer, so the real chance may be orders of magnitude lower.", "collisions_per_site_and_s_at_10_Pa": [15000.0, 14000.0, 13000.0], "log10_chance_per_collision_if_the_way_in_is_free": {"rev-vdW-DF2": [-12.2, -10.7, -9.7], "r²SCAN+rVV10": [-11.6, -10.2, -9.2], "optB88-vdW": [-14.0, -12.2, -10.9], "RPBE": [-25.0, -21.3, -18.6], "range": [13.4, 11.1, 9.4], "range_without_RPBE": [2.4, 2.0, 1.7]}}}, "in_rev-vdW-DF2": {"apart": {"N2*": "N to 1 Ru", "N*": "N to 3 Ru"}, "along_the_path": {"before": {"eV_against_the_top_on_the_structures_mesh": -0.48, "parting_N1–N2_Å": 1.34, "bonded": "N to 2 Ru; N to 3 Ru"}, "top": {"eV_against_the_top_on_the_structures_mesh": 0.0, "parting_N1–N2_Å": 1.82, "bonded": "N to 2 Ru; N to 3 Ru"}, "after": {"eV_against_the_top_on_the_structures_mesh": -0.33, "parting_N1–N2_Å": 2.62, "bonded": "N to 2 Ru; N to 3 Ru"}}, "at_the_top": {"bonds_to_the_slab_Å": {"N1–Ru(s)": [1.89, 1.89], "N2–Ru(s)": [1.97, 1.98, 1.98]}, "own_bonds_Å": {"N1–N2": 1.82}, "bader_charge_e": -1.33, "bader_charges_e": {"N1": -0.64, "N2": -0.69}, "work_function_eV": {"the_layer_alone": 3.42, "with_it": 3.52}, "wavenumbers_cm-1": "407i 391 463 537 546 564", "to_the_nearest_spectators_Å": ["N2–N(l) 2.73", "N2–N(l) 2.74", "N2–N(l) 3.20"], "structure_Å": "N1 0.00 0.00 0.76; N2 -1.57 -0.18 -0.14; Ru(s) 0.93 1.42 -0.08; Ru(s) 1.24 -1.16 -0.06; Ru(s) -1.31 1.22 -1.51; Ru(s) -1.00 -1.50 -1.50; Ru(s) -3.46 -0.41 -0.68; N(l) -1.36 -2.90 -0.08; N(l) -1.95 2.54 -0.13; N(l) -4.52 -0.54 1.05"}}, "notes": ["In RPBE the reactant lies above the free molecule at this structure, so barriers and rates from that state mean little there."], "run_times": ["a search for a fragment's layers with the learned potential PET-MAD (128 atoms): 2,091 s on 16 vCPUs (AMD EPYC).", "anneals by molecular dynamics, and relaxations with a learned potential, and not DFT (104 atoms): 143 s on one shared H100.", "relaxations with a learned potential, and not DFT (104 atoms): 1 s on one shared H100.", "rev-vdW-DF2 relaxation of a slab in our DFT code, 4 runs (104 atoms): 121 to 157 s each on 16 vCPUs (AMD EPYC, Intel Xeon).", "rev-vdW-DF2 single point on a slab in our DFT code, with a search for lower electronic states, 3 runs (104 to 106 atoms): 117 to 551 s each on 16 vCPUs (AMD EPYC, Intel Xeon).", "a search for a fragment's poses with the learned potential PET-MAD (82 atoms): 164 s on 16 vCPUs (AMD EPYC).", "a search for a step's saddles with the learned potential PET-MAD, 2 runs (82 to 106 atoms): 251 to 1,129 s each on 16 vCPUs (AMD EPYC, Intel Xeon).", "a search for a fragment's poses among spectators with the learned potential PET-MAD (106 atoms): 222 s on 16 vCPUs (Intel Xeon).", "rev-vdW-DF2 search for a saddle and its ends in our DFT code, with the learned potential PET-MAD choosing the steps (106 atoms): 1,044 s on 16 vCPUs (AMD EPYC).", "r²SCAN+rVV10 single point on a slab in our DFT code, with a search for lower electronic states, 2 runs (104 to 106 atoms): 174 to 251 s each on 16 vCPUs (AMD EPYC).", "optB88-vdW single point on a slab in our DFT code, with a search for lower electronic states, 2 runs (104 to 106 atoms): 75 to 171 s each on 16 vCPUs (AMD EPYC, Intel Xeon).", "RPBE single point on a slab in our DFT code, with a search for lower electronic states, 2 runs (104 to 106 atoms): 73 to 80 s each on 16 vCPUs (Intel Xeon).", "rev-vdW-DF2 force constants of an adsorbate by finite differences in our DFT code (106 atoms): 237 s on 16 vCPUs (AMD EPYC)."]}